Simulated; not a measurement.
{"material": "amorphous Y₀.₇Ti₀.₃O₁.₄₁N₀.₁₆ on GaN", "family": "amorphous insulators on GaN and silicon carbide", "design": {"channel": "GaN", "host": "Y", "guest": "Ti", "share": 0.3, "nitrogen": 0.1}, "what": "one periodic stack of amorphous Y₀.₇Ti₀.₃O₁.₄₁N₀.₁₆ and GaN(0001), with two interfaces", "formula": "Ga120Ti12Y29H18N127O66", "method": "Quenched from the melt with the learned potential PET-MAD, and partly relaxed in r²SCAN with the channel's inner planes held. The barriers use this stack's line-up, HSE06 edges for the channel, and dielectric-dependent PBE0 edges for the vibrating glass. The channel is two mirrored halves, whose backs are capped with hydrogen and face each other across a gap.", "check_against_measurements": {"summary": "Barriers for holes were compared with 18 photoemission values from three groups, mostly of simple oxides on GaN. A change of insulator within one group's values was 0.63 eV off, against 1.03 eV for predicting no change, but among the metal oxides alone it was hardly better than predicting no change. Barriers for electrons failed the same check (1.6 eV off, no better than no change), and oxynitrides, the interface's own dipole and the other properties are unchecked.", "properties": {"barrier for holes": {"bar": "missed, with an error in a change of 0.63 eV, where 0.5 was allowed and predicting no change gives 1.03", "least_change_taken_as_resolved": "0.65 eV"}}, "failed": {"barrier for electrons": "an error in a change of 1.63 eV, against a bar of 0.50 and 1.60 for predicting no change"}}, "known_limit": "Against 12 measured cases on GaN and SiC, ten of this method's conduction edges were within about 0.8 eV, as often high as low. MgO's was about 3 eV too low, and that of an oxide of Al and Ti 1.5 eV too high. So a change in the barrier for electrons between insulators was no better than predicting none.", "caveats": ["By our own rule, a cell is partly crystallised if its cations' strongest Bragg peak is over half a perfect crystal's. Glassy ones have 0.15 to 0.4 of it, and some lie between.", "The hybrid's gaps of these glasses can miss those of real films by about 2 eV either way. Silica's is 9.9 eV against a measured 8.9 (Afanas'ev and Stesmans, 2000), and MgO's barriers on GaN are 2.3 eV for holes and 0.1 for electrons, against a measured 1.2 and 2.8 (Supardan and colleagues, 2019)."], "quench_ps": 13.8, "partly_crystallised": false, "strongest_bragg_peak_of_the_cations": 0.261, "barriers_ev": {"electrons": 1.078, "holes": 0.624}, "r2scan_gap_at_one_k_point_ev": 2.066, "largest_force_left_ev_angstrom": 0.1, "structure_from_learned_potential": {"lattice_angstrom": [[9.567, 5.524, 0.0], [-9.567, 5.524, 0.0], [0.0, 0.0, 45.916]], "sites_fractional": [["Ga", 0.0023, 0.502, 0.6119], ["Ga", 0.1649, 0.831, 0.6111], ["Ga", 0.0051, 0.0022, 0.6104], ["Ga", 0.1639, 0.3326, 0.6123], ["Ga", 0.3329, 0.6662, 0.6102], ["Ga", 0.3442, 0.1649, 0.6117], ["Ga", 0.4859, 0.4867, 0.6105], ["Ga", 0.6654, 0.8329, 0.6102], ["Ga", 0.4967, 0.9945, 0.6085], ["Ga", 0.6712, 0.3442, 0.6102], ["Ga", 0.8376, 0.6679, 0.6107], ["Ga", 0.8334, 0.1692, 0.6127], ["N", 0.1668, 0.666, 0.5969], ["N", 0.3308, 0.9945, 0.5965], ["N", 0.1748, 0.17, 0.5977], ["N", 0.3276, 0.4988, 0.5967], ["N", 0.5, 0.8301, 0.5958], ["N", 0.5025, 0.3328, 0.5957], ["N", 0.6629, 0.6615, 0.599], ["N", 0.8334, 0.0015, 0.5979], ["N", 0.6651, 0.1686, 0.5985], ["N", 0.8397, 0.5042, 0.5963], ["N", 0.0007, 0.8334, 0.5962], ["N", 0.9976, 0.3334, 0.5977], ["Ga", 0.1663, 0.6665, 0.5546], ["Ga", 0.3322, 0.9993, 0.5542], ["Ga", 0.1684, 0.1677, 0.5551], ["Ga", 0.3321, 0.4995, 0.5544], ["Ga", 0.4998, 0.8324, 0.5537], ["Ga", 0.5001, 0.333, 0.554], ["Ga", 0.6661, 0.6655, 0.5552], ["Ga", 0.8337, 0.0007, 0.5549], ["Ga", 0.6673, 0.1675, 0.555], ["Ga", 0.8348, 0.5007, 0.5542], ["Ga", 0.0003, 0.8333, 0.5542], ["Ga", 0.9999, 0.3336, 0.555], ["N", 0.0, 0.5, 0.5406], ["N", 0.1667, 0.8333, 0.5406], ["N", 0.0, 0.0, 0.5406], ["N", 0.1667, 0.3333, 0.5406], ["N", 0.3333, 0.6667, 0.5406], ["N", 0.3333, 0.1667, 0.5406], ["N", 0.5, 0.5, 0.5406], ["N", 0.6667, 0.8333, 0.5406], ["N", 0.5, 0.0, 0.5406], ["N", 0.6667, 0.3333, 0.5406], ["N", 0.8333, 0.6667, 0.5406], ["N", 0.8333, 0.1667, 0.5406], ["Ga", 0.0, 0.5, 0.4979], ["Ga", 0.1667, 0.8333, 0.4979], ["Ga", 0.0, 0.0, 0.4979], ["Ga", 0.1667, 0.3333, 0.4979], ["Ga", 0.3333, 0.6667, 0.4979], ["Ga", 0.3333, 0.1667, 0.4979], ["Ga", 0.5, 0.5, 0.4979], ["Ga", 0.6667, 0.8333, 0.4979], ["Ga", 0.5, 0.0, 0.4979], ["Ga", 0.6667, 0.3333, 0.4979], ["Ga", 0.8333, 0.6667, 0.4979], ["Ga", 0.8333, 0.1667, 0.4979], ["N", 0.1667, 0.6667, 0.484], ["N", 0.3333, 1.0, 0.484], ["N", 0.1667, 0.1667, 0.484], ["N", 0.3333, 0.5, 0.484], ["N", 0.5, 0.8333, 0.484], ["N", 0.5, 0.3333, 0.484], ["N", 0.6667, 0.6667, 0.484], ["N", 0.8333, 1.0, 0.484], ["N", 0.6667, 0.1667, 0.484], ["N", 0.8333, 0.5, 0.484], ["N", 0.0, 0.8333, 0.484], ["N", 1.0, 0.3333, 0.484], ["Ga", 0.1667, 0.6667, 0.4414], ["Ga", 0.3333, 1.0, 0.4414], ["Ga", 0.1667, 0.1667, 0.4414], ["Ga", 0.3333, 0.5, 0.4414], ["Ga", 0.5, 0.8333, 0.4414], ["Ga", 0.5, 0.3333, 0.4414], ["Ga", 0.6667, 0.6667, 0.4414], ["Ga", 0.8333, 1.0, 0.4414], ["Ga", 0.6667, 0.1667, 0.4414], ["Ga", 0.8333, 0.5, 0.4414], ["Ga", 0.0, 0.8333, 0.4414], ["Ga", 1.0, 0.3333, 0.4414], ["N", 0.0, 0.5, 0.4274], ["N", 0.1667, 0.8333, 0.4274], ["N", 0.0, 0.0, 0.4274], ["N", 0.1667, 0.3333, 0.4274], ["N", 0.3333, 0.6667, 0.4274], ["N", 0.3333, 0.1667, 0.4274], ["N", 0.5, 0.5, 0.4274], ["N", 0.6667, 0.8333, 0.4274], ["N", 0.5, 0.0, 0.4274], ["N", 0.6667, 0.3333, 0.4274], ["N", 0.8333, 0.6667, 0.4274], ["N", 0.8333, 0.1667, 0.4274], ["Ga", 0.0, 0.5, 0.3848], ["Ga", 0.1667, 0.8333, 0.3848], ["Ga", 0.0, 0.0, 0.3848], ["Ga", 0.1667, 0.3333, 0.3848], ["Ga", 0.3333, 0.6667, 0.3848], ["Ga", 0.3333, 0.1667, 0.3848], ["Ga", 0.5, 0.5, 0.3848], ["Ga", 0.6667, 0.8333, 0.3848], ["Ga", 0.5, 0.0, 0.3848], ["Ga", 0.6667, 0.3333, 0.3848], ["Ga", 0.8333, 0.6667, 0.3848], ["Ga", 0.8333, 0.1667, 0.3848], ["N", 0.1667, 0.6667, 0.3709], ["N", 0.3333, 1.0, 0.3709], ["N", 0.1667, 0.1667, 0.3709], ["N", 0.3333, 0.5, 0.3709], ["N", 0.5, 0.8333, 0.3709], ["N", 0.5, 0.3333, 0.3709], ["N", 0.6667, 0.6667, 0.3709], ["N", 0.8333, 1.0, 0.3709], ["N", 0.6667, 0.1667, 0.3709], ["N", 0.8333, 0.5, 0.3709], ["N", 0.0, 0.8333, 0.3709], ["N", 1.0, 0.3333, 0.3709], ["H", 0.3333, 1.0, 0.3487], ["H", 0.1667, 0.1667, 0.3487], ["H", 0.3333, 0.5, 0.3487], ["H", 0.5, 0.8333, 0.3487], ["H", 0.6667, 0.6667, 0.3487], ["H", 0.6667, 0.1667, 0.3487], ["H", 0.8333, 0.5, 0.3487], ["H", 0.0, 0.8333, 0.3487], ["H", 1.0, 0.3333, 0.3487], ["Ga", 0.9998, 0.5016, 0.9993], ["Ga", 0.173, 0.8293, 0.9974], ["Ga", 1.0, 0.9946, 0.9999], ["Ga", 0.1673, 0.3354, 0.0], ["Ga", 0.351, 0.6652, 0.0004], ["Ga", 0.3306, 0.1662, 0.9977], ["Ga", 0.5015, 0.5214, 0.9996], ["Ga", 0.6478, 0.8179, 0.0], ["Ga", 0.4987, 0.9998, 0.0019], ["Ga", 0.6651, 0.3346, 0.9994], ["Ga", 0.8269, 0.6655, 0.9996], ["Ga", 0.8355, 0.1652, 0.9989], ["N", 0.1749, 0.6642, 0.0122], ["N", 0.3324, 0.002, 0.0133], ["N", 0.1635, 0.1648, 0.0133], ["N", 0.3297, 0.4947, 0.0163], ["N", 0.4988, 0.8391, 0.0167], ["N", 0.4984, 0.3409, 0.0106], ["N", 0.6697, 0.6693, 0.0167], ["N", 0.8268, 0.9914, 0.0117], ["N", 0.6685, 0.169, 0.0133], ["N", 0.8316, 0.5001, 0.0135], ["N", 0.003, 0.8282, 0.0121], ["N", 0.998, 0.3324, 0.0134], ["Ga", 0.1684, 0.6666, 0.0555], ["Ga", 0.3327, 0.0001, 0.0561], ["Ga", 0.1667, 0.1668, 0.056], ["Ga", 0.333, 0.4993, 0.0576], ["Ga", 0.4999, 0.8338, 0.0579], ["Ga", 0.4995, 0.3349, 0.0552], ["Ga", 0.6671, 0.6668, 0.0577], ["Ga", 0.8319, 0.9983, 0.0556], ["Ga", 0.6674, 0.1672, 0.0563], ["Ga", 0.8331, 0.5001, 0.0561], ["Ga", 0.0006, 0.8322, 0.0556], ["Ga", 0.0001, 0.3335, 0.0561], ["N", 0.0, 0.5, 0.0705], ["N", 0.1667, 0.8333, 0.0705], ["N", 0.0, 0.0, 0.0705], ["N", 0.1667, 0.3333, 0.0705], ["N", 0.3333, 0.6667, 0.0705], ["N", 0.3333, 0.1667, 0.0705], ["N", 0.5, 0.5, 0.0705], ["N", 0.6667, 0.8333, 0.0705], ["N", 0.5, 0.0, 0.0705], ["N", 0.6667, 0.3333, 0.0705], ["N", 0.8333, 0.6667, 0.0705], ["N", 0.8333, 0.1667, 0.0705], ["Ga", 0.0, 0.5, 0.1131], ["Ga", 0.1667, 0.8333, 0.1131], ["Ga", 0.0, 0.0, 0.1131], ["Ga", 0.1667, 0.3333, 0.1131], ["Ga", 0.3333, 0.6667, 0.1131], ["Ga", 0.3333, 0.1667, 0.1131], ["Ga", 0.5, 0.5, 0.1131], ["Ga", 0.6667, 0.8333, 0.1131], ["Ga", 0.5, 0.0, 0.1131], ["Ga", 0.6667, 0.3333, 0.1131], ["Ga", 0.8333, 0.6667, 0.1131], ["Ga", 0.8333, 0.1667, 0.1131], ["N", 0.1667, 0.6667, 0.1271], ["N", 0.3333, 1.0, 0.1271], ["N", 0.1667, 0.1667, 0.1271], ["N", 0.3333, 0.5, 0.1271], ["N", 0.5, 0.8333, 0.1271], ["N", 0.5, 0.3333, 0.1271], ["N", 0.6667, 0.6667, 0.1271], ["N", 0.8333, 1.0, 0.1271], ["N", 0.6667, 0.1667, 0.1271], ["N", 0.8333, 0.5, 0.1271], ["N", 0.0, 0.8333, 0.1271], ["N", 1.0, 0.3333, 0.1271], ["Ga", 0.1667, 0.6667, 0.1697], ["Ga", 0.3333, 1.0, 0.1697], ["Ga", 0.1667, 0.1667, 0.1697], ["Ga", 0.3333, 0.5, 0.1697], ["Ga", 0.5, 0.8333, 0.1697], ["Ga", 0.5, 0.3333, 0.1697], ["Ga", 0.6667, 0.6667, 0.1697], ["Ga", 0.8333, 1.0, 0.1697], ["Ga", 0.6667, 0.1667, 0.1697], ["Ga", 0.8333, 0.5, 0.1697], ["Ga", 0.0, 0.8333, 0.1697], ["Ga", 1.0, 0.3333, 0.1697], ["N", 0.0, 0.5, 0.1836], ["N", 0.1667, 0.8333, 0.1836], ["N", 0.0, 0.0, 0.1836], ["N", 0.1667, 0.3333, 0.1836], ["N", 0.3333, 0.6667, 0.1836], ["N", 0.3333, 0.1667, 0.1836], ["N", 0.5, 0.5, 0.1836], ["N", 0.6667, 0.8333, 0.1836], ["N", 0.5, 0.0, 0.1836], ["N", 0.6667, 0.3333, 0.1836], ["N", 0.8333, 0.6667, 0.1836], ["N", 0.8333, 0.1667, 0.1836], ["Ga", 0.0, 0.5, 0.2263], ["Ga", 0.1667, 0.8333, 0.2263], ["Ga", 0.0, 0.0, 0.2263], ["Ga", 0.1667, 0.3333, 0.2263], ["Ga", 0.3333, 0.6667, 0.2263], ["Ga", 0.3333, 0.1667, 0.2263], ["Ga", 0.5, 0.5, 0.2263], ["Ga", 0.6667, 0.8333, 0.2263], ["Ga", 0.5, 0.0, 0.2263], ["Ga", 0.6667, 0.3333, 0.2263], ["Ga", 0.8333, 0.6667, 0.2263], ["Ga", 0.8333, 0.1667, 0.2263], ["N", 0.1667, 0.6667, 0.2402], ["N", 0.3333, 1.0, 0.2402], ["N", 0.1667, 0.1667, 0.2402], ["N", 0.3333, 0.5, 0.2402], ["N", 0.5, 0.8333, 0.2402], ["N", 0.5, 0.3333, 0.2402], ["N", 0.6667, 0.6667, 0.2402], ["N", 0.8333, 1.0, 0.2402], ["N", 0.6667, 0.1667, 0.2402], ["N", 0.8333, 0.5, 0.2402], ["N", 0.0, 0.8333, 0.2402], ["N", 1.0, 0.3333, 0.2402], ["H", 0.3333, 1.0, 0.2624], ["H", 0.1667, 0.1667, 0.2624], ["H", 0.3333, 0.5, 0.2624], ["H", 0.5, 0.8333, 0.2624], ["H", 0.6667, 0.6667, 0.2624], ["H", 0.6667, 0.1667, 0.2624], ["H", 0.8333, 0.5, 0.2624], ["H", 0.0, 0.8333, 0.2624], ["H", 1.0, 0.3333, 0.2624], ["O", 0.2256, 0.5921, 0.91], ["Y", 0.8107, 0.428, 0.8599], ["Y", 0.0041, 0.3454, 0.6842], ["O", 0.2942, 0.1604, 0.8976], ["Y", 0.6415, 0.0285, 0.745], ["O", 0.7153, 0.7254, 0.7812], ["O", 0.5183, 0.9879, 0.9611], ["O", 0.5289, 0.133, 0.7152], ["O", 0.5984, 0.3308, 0.8749], ["O", 0.4631, 0.4997, 0.9082], ["O", 0.1661, 0.1527, 0.7576], ["O", 0.9633, 0.6496, 0.8523], ["O", 0.3335, 0.3045, 0.8006], ["O", 0.2972, 0.8943, 0.8987], ["N", 0.0152, 0.9936, 0.6507], ["O", 0.3907, 0.2824, 0.7239], ["Y", 0.2433, 0.4493, 0.8151], ["N", 0.7095, 0.5402, 0.7031], ["Y", 0.3138, 0.3151, 0.9311], ["O", 0.6883, 0.2263, 0.7649], ["Y", 0.4781, 0.3856, 0.8457], ["O", 0.3867, 0.1651, 0.6504], ["O", 0.3449, 0.8106, 0.6995], ["Y", 0.8613, 0.7663, 0.865], ["Y", 0.6198, 0.619, 0.6694], ["O", 0.8238, 0.9794, 0.7378], ["O", 0.0651, 0.2068, 0.9145], ["Ti", 0.0283, 0.672, 0.7434], ["Ti", 0.9227, 0.0685, 0.9373], ["O", 0.6258, 0.1073, 0.9074], ["O", 0.3086, 0.4729, 0.7616], ["Ti", 0.0004, 0.1395, 0.7403], ["O", 0.0454, 0.9251, 0.8859], ["O", 0.0158, 0.6664, 0.7015], ["Y", 0.5723, 0.1202, 0.8098], ["O", 0.7423, 0.0351, 0.7976], ["Ti", 0.7167, 0.5632, 0.7887], ["O", 0.411, 0.1606, 0.8339], ["Y", 0.6364, 0.6927, 0.9287], ["O", 0.1358, 0.854, 0.7541], ["Ti", 0.4976, 0.8453, 0.6748], ["N", 0.8388, 0.1631, 0.956], ["O", 0.2029, 0.8289, 0.9576], ["Y", 0.3679, 0.5841, 0.8778], ["Y", 0.3118, 0.05, 0.7291], ["O", 0.3159, 0.1544, 0.9577], ["Y", 0.896, 0.3667, 0.7812], ["O", 0.9573, 0.2724, 0.7436], ["Y", 0.5948, 0.7968, 0.8093], ["O", 0.3336, 0.6889, 0.6511], ["O", 0.1524, 0.6312, 0.7613], ["Y", 0.227, 0.0656, 0.8043], ["O", 0.6457, 0.8237, 0.6516], ["O", 0.5595, 0.4412, 0.7674], ["O", 0.7015, 0.3806, 0.6499], ["O", 0.5419, 0.9946, 0.8483], ["Ti", 0.3506, 0.3381, 0.7612], ["O", 0.7375, 0.8592, 0.8457], ["N", 0.5004, 0.6773, 0.9708], ["O", 0.0203, 0.5177, 0.6534], ["Y", 0.6839, 0.9735, 0.8784], ["Y", 0.3597, 0.7922, 0.9321], ["O", 0.6617, 0.3074, 0.9577], ["Ti", 0.1824, 0.6727, 0.6747], ["O", 0.7676, 0.6453, 0.9613], ["O", 0.1771, 0.5403, 0.7006], ["O", 0.7744, 0.3034, 0.8208], ["O", 0.8985, 0.1447, 0.8592], ["Y", 0.6186, 0.1751, 0.6715], ["O", 0.0354, 0.0507, 0.8247], ["Y", 0.2462, 0.2148, 0.6731], ["O", 0.8426, 0.6669, 0.6514], ["Y", 0.8405, 0.9983, 0.6778], ["O", 0.6981, 0.5236, 0.8269], ["O", 0.0385, 0.1697, 0.7013], ["O", 0.4994, 0.9709, 0.6488], ["O", 0.0203, 0.2861, 0.8048], ["Y", 0.3452, 0.6537, 0.7344], ["Ti", 0.6633, 0.1466, 0.945], ["Y", 0.808, 0.507, 0.9332], ["O", 0.5168, 0.7807, 0.9011], ["O", 0.8251, 0.1734, 0.6535], ["Ti", 0.905, 0.1114, 0.8213], ["O", 0.168, 0.9994, 0.6951], ["Ti", 0.8289, 0.5182, 0.6793], ["O", 0.8675, 0.8303, 0.6963], ["Y", 0.1806, 0.7505, 0.8583], ["O", 0.1916, 0.3711, 0.9608], ["O", 0.2257, 0.5953, 0.8436], ["Y", 0.4554, 0.1065, 0.879], ["Y", 0.7311, 0.7371, 0.7325], ["O", 0.1421, 0.3178, 0.6518], ["O", 0.8922, 0.4163, 0.9025], ["O", 0.1464, 0.8047, 0.6517], ["Y", 0.1062, 0.1402, 0.8718], ["O", 0.7642, 0.6299, 0.9004], ["N", 0.8553, 0.5586, 0.7634], ["Y", 0.6378, 0.3516, 0.733], ["O", 0.542, 0.7035, 0.7074], ["O", 0.8073, 0.3545, 0.699], ["Ti", 0.2845, 0.8395, 0.7801], ["O", 0.447, 0.4537, 0.6497], ["Y", 0.1735, 0.9669, 0.9274], ["Ti", 0.0266, 0.8639, 0.6731], ["O", 0.0073, 0.9924, 0.9586], ["O", 0.7966, 0.9275, 0.9153], ["O", 0.98, 0.5105, 0.9597], ["N", 0.2376, 0.8619, 0.8155], ["O", 0.384, 0.0504, 0.774], ["N", 0.4595, 0.8354, 0.7698], ["Y", 0.0503, 0.4089, 0.9295], ["O", 0.4684, 0.5893, 0.8302], ["O", 0.2632, 0.3554, 0.8573], ["O", 0.6414, 0.9883, 0.6959]]}, "structure_after_r2scan": {"lattice_angstrom": [[9.567, 5.524, 0.0], [-9.567, 5.524, 0.0], [0.0, 0.0, 45.916]], "sites_fractional": [["Ga", 0.0043, 0.503, 0.6118], ["Ga", 0.1664, 0.8316, 0.6114], ["Ga", 0.0072, 0.0025, 0.6109], ["Ga", 0.1659, 0.3326, 0.6123], ["Ga", 0.3342, 0.6669, 0.6107], ["Ga", 0.3445, 0.1654, 0.6121], ["Ga", 0.4873, 0.4871, 0.6109], ["Ga", 0.666, 0.833, 0.6103], ["Ga", 0.4979, 0.9951, 0.6091], ["Ga", 0.6726, 0.3447, 0.6106], ["Ga", 0.8389, 0.6677, 0.6109], ["Ga", 0.8347, 0.1695, 0.6124], ["N", 0.1688, 0.6673, 0.5971], ["N", 0.3323, 0.9951, 0.5969], ["N", 0.1756, 0.1701, 0.5977], ["N", 0.3291, 0.4997, 0.5969], ["N", 0.5009, 0.8309, 0.5961], ["N", 0.5036, 0.3329, 0.596], ["N", 0.6644, 0.6621, 0.5991], ["N", 0.8349, 0.0016, 0.5981], ["N", 0.6663, 0.169, 0.5986], ["N", 0.841, 0.5044, 0.5964], ["N", 0.0022, 0.8334, 0.5965], ["N", 0.9994, 0.334, 0.5978], ["Ga", 0.1667, 0.6668, 0.5547], ["Ga", 0.3324, 0.9995, 0.5545], ["Ga", 0.1686, 0.1678, 0.5552], ["Ga", 0.3323, 0.4998, 0.5546], ["Ga", 0.4997, 0.8325, 0.5539], ["Ga", 0.5002, 0.3329, 0.5542], ["Ga", 0.6662, 0.6655, 0.5553], ["Ga", 0.8339, 0.0007, 0.555], ["Ga", 0.6671, 0.1676, 0.5551], ["Ga", 0.8349, 0.5008, 0.5543], ["Ga", 0.0005, 0.8334, 0.5544], ["Ga", 0.0002, 0.3337, 0.5551], ["N", 0.0, 0.5, 0.5406], ["N", 0.1667, 0.8333, 0.5406], ["N", 0.0, 0.0, 0.5406], ["N", 0.1667, 0.3333, 0.5406], ["N", 0.3333, 0.6667, 0.5406], ["N", 0.3333, 0.1667, 0.5406], ["N", 0.5, 0.5, 0.5406], ["N", 0.6667, 0.8333, 0.5406], ["N", 0.5, 0.0, 0.5406], ["N", 0.6667, 0.3333, 0.5406], ["N", 0.8333, 0.6667, 0.5406], ["N", 0.8333, 0.1667, 0.5406], ["Ga", 0.0, 0.5, 0.4979], ["Ga", 0.1667, 0.8333, 0.4979], ["Ga", 0.0, 0.0, 0.4979], ["Ga", 0.1667, 0.3333, 0.4979], ["Ga", 0.3333, 0.6667, 0.4979], ["Ga", 0.3333, 0.1667, 0.4979], ["Ga", 0.5, 0.5, 0.4979], ["Ga", 0.6667, 0.8333, 0.4979], ["Ga", 0.5, 0.0, 0.4979], ["Ga", 0.6667, 0.3333, 0.4979], ["Ga", 0.8333, 0.6667, 0.4979], ["Ga", 0.8333, 0.1667, 0.4979], ["N", 0.1667, 0.6667, 0.484], ["N", 0.3333, 1.0, 0.484], ["N", 0.1667, 0.1667, 0.484], ["N", 0.3333, 0.5, 0.484], ["N", 0.5, 0.8333, 0.484], ["N", 0.5, 0.3333, 0.484], ["N", 0.6667, 0.6667, 0.484], ["N", 0.8333, 1.0, 0.484], ["N", 0.6667, 0.1667, 0.484], ["N", 0.8333, 0.5, 0.484], ["N", 0.0, 0.8333, 0.484], ["N", 1.0, 0.3333, 0.484], ["Ga", 0.1667, 0.6667, 0.4414], ["Ga", 0.3333, 1.0, 0.4414], ["Ga", 0.1667, 0.1667, 0.4414], ["Ga", 0.3333, 0.5, 0.4414], ["Ga", 0.5, 0.8333, 0.4414], ["Ga", 0.5, 0.3333, 0.4414], ["Ga", 0.6667, 0.6667, 0.4414], ["Ga", 0.8333, 1.0, 0.4414], ["Ga", 0.6667, 0.1667, 0.4414], ["Ga", 0.8333, 0.5, 0.4414], ["Ga", 0.0, 0.8333, 0.4414], ["Ga", 1.0, 0.3333, 0.4414], ["N", 0.0, 0.5, 0.4274], ["N", 0.1667, 0.8333, 0.4274], ["N", 0.0, 0.0, 0.4274], ["N", 0.1667, 0.3333, 0.4274], ["N", 0.3333, 0.6667, 0.4274], ["N", 0.3333, 0.1667, 0.4274], ["N", 0.5, 0.5, 0.4274], ["N", 0.6667, 0.8333, 0.4274], ["N", 0.5, 0.0, 0.4274], ["N", 0.6667, 0.3333, 0.4274], ["N", 0.8333, 0.6667, 0.4274], ["N", 0.8333, 0.1667, 0.4274], ["Ga", 0.0, 0.5, 0.3848], ["Ga", 0.1667, 0.8333, 0.3848], ["Ga", 0.0, 0.0, 0.3848], ["Ga", 0.1667, 0.3333, 0.3848], ["Ga", 0.3333, 0.6667, 0.3848], ["Ga", 0.3333, 0.1667, 0.3848], ["Ga", 0.5, 0.5, 0.3848], ["Ga", 0.6667, 0.8333, 0.3848], ["Ga", 0.5, 0.0, 0.3848], ["Ga", 0.6667, 0.3333, 0.3848], ["Ga", 0.8333, 0.6667, 0.3848], ["Ga", 0.8333, 0.1667, 0.3848], ["N", 0.1667, 0.6667, 0.3709], ["N", 0.3333, 1.0, 0.3709], ["N", 0.1667, 0.1667, 0.3709], ["N", 0.3333, 0.5, 0.3709], ["N", 0.5, 0.8333, 0.3709], ["N", 0.5, 0.3333, 0.3709], ["N", 0.6667, 0.6667, 0.3709], ["N", 0.8333, 1.0, 0.3709], ["N", 0.6667, 0.1667, 0.3709], ["N", 0.8333, 0.5, 0.3709], ["N", 0.0, 0.8333, 0.3709], ["N", 1.0, 0.3333, 0.3709], ["H", 0.3333, 1.0, 0.3487], ["H", 0.1667, 0.1667, 0.3487], ["H", 0.3333, 0.5, 0.3487], ["H", 0.5, 0.8333, 0.3487], ["H", 0.6667, 0.6667, 0.3487], ["H", 0.6667, 0.1667, 0.3487], ["H", 0.8333, 0.5, 0.3487], ["H", 0.0, 0.8333, 0.3487], ["H", 1.0, 0.3333, 0.3487], ["Ga", 0.9984, 0.5022, 0.9992], ["Ga", 0.1723, 0.8303, 0.9975], ["Ga", 0.9987, 0.9957, 0.0], ["Ga", 0.166, 0.3365, 0.0002], ["Ga", 0.3502, 0.6652, 0.0004], ["Ga", 0.3291, 0.1667, 0.998], ["Ga", 0.5014, 0.5225, 0.9997], ["Ga", 0.6464, 0.8179, 0.0001], ["Ga", 0.4977, 0.9997, 0.0022], ["Ga", 0.6639, 0.3345, 0.9997], ["Ga", 0.8255, 0.6658, 0.9997], ["Ga", 0.8344, 0.1657, 0.999], ["N", 0.1738, 0.6646, 0.0121], ["N", 0.3318, 0.0027, 0.0135], ["N", 0.1623, 0.1656, 0.0134], ["N", 0.3294, 0.4952, 0.0164], ["N", 0.4976, 0.839, 0.0169], ["N", 0.4976, 0.3412, 0.0108], ["N", 0.669, 0.6699, 0.0169], ["N", 0.8261, 0.9922, 0.0118], ["N", 0.6674, 0.169, 0.0135], ["N", 0.8305, 0.5004, 0.0136], ["N", 0.0021, 0.8291, 0.0121], ["N", 0.9968, 0.3333, 0.0135], ["Ga", 0.1684, 0.6666, 0.0554], ["Ga", 0.3326, 0.0002, 0.0561], ["Ga", 0.1665, 0.167, 0.056], ["Ga", 0.3329, 0.4994, 0.0576], ["Ga", 0.4998, 0.8338, 0.058], ["Ga", 0.4993, 0.3351, 0.0551], ["Ga", 0.667, 0.6669, 0.0578], ["Ga", 0.8317, 0.9983, 0.0556], ["Ga", 0.6673, 0.1672, 0.0563], ["Ga", 0.8329, 0.5002, 0.0561], ["Ga", 0.0004, 0.8323, 0.0556], ["Ga", 0.9998, 0.3337, 0.0561], ["N", 0.0, 0.5, 0.0705], ["N", 0.1667, 0.8333, 0.0705], ["N", 0.0, 0.0, 0.0705], ["N", 0.1667, 0.3333, 0.0705], ["N", 0.3333, 0.6667, 0.0705], ["N", 0.3333, 0.1667, 0.0705], ["N", 0.5, 0.5, 0.0705], ["N", 0.6667, 0.8333, 0.0705], ["N", 0.5, 0.0, 0.0705], ["N", 0.6667, 0.3333, 0.0705], ["N", 0.8333, 0.6667, 0.0705], ["N", 0.8333, 0.1667, 0.0705], ["Ga", 0.0, 0.5, 0.1131], ["Ga", 0.1667, 0.8333, 0.1131], ["Ga", 0.0, 0.0, 0.1131], ["Ga", 0.1667, 0.3333, 0.1131], ["Ga", 0.3333, 0.6667, 0.1131], ["Ga", 0.3333, 0.1667, 0.1131], ["Ga", 0.5, 0.5, 0.1131], ["Ga", 0.6667, 0.8333, 0.1131], ["Ga", 0.5, 0.0, 0.1131], ["Ga", 0.6667, 0.3333, 0.1131], ["Ga", 0.8333, 0.6667, 0.1131], ["Ga", 0.8333, 0.1667, 0.1131], ["N", 0.1667, 0.6667, 0.1271], ["N", 0.3333, 1.0, 0.1271], ["N", 0.1667, 0.1667, 0.1271], ["N", 0.3333, 0.5, 0.1271], ["N", 0.5, 0.8333, 0.1271], ["N", 0.5, 0.3333, 0.1271], ["N", 0.6667, 0.6667, 0.1271], ["N", 0.8333, 1.0, 0.1271], ["N", 0.6667, 0.1667, 0.1271], ["N", 0.8333, 0.5, 0.1271], ["N", 0.0, 0.8333, 0.1271], ["N", 1.0, 0.3333, 0.1271], ["Ga", 0.1667, 0.6667, 0.1697], ["Ga", 0.3333, 1.0, 0.1697], ["Ga", 0.1667, 0.1667, 0.1697], ["Ga", 0.3333, 0.5, 0.1697], ["Ga", 0.5, 0.8333, 0.1697], ["Ga", 0.5, 0.3333, 0.1697], ["Ga", 0.6667, 0.6667, 0.1697], ["Ga", 0.8333, 1.0, 0.1697], ["Ga", 0.6667, 0.1667, 0.1697], ["Ga", 0.8333, 0.5, 0.1697], ["Ga", 0.0, 0.8333, 0.1697], ["Ga", 1.0, 0.3333, 0.1697], ["N", 0.0, 0.5, 0.1836], ["N", 0.1667, 0.8333, 0.1836], ["N", 0.0, 0.0, 0.1836], ["N", 0.1667, 0.3333, 0.1836], ["N", 0.3333, 0.6667, 0.1836], ["N", 0.3333, 0.1667, 0.1836], ["N", 0.5, 0.5, 0.1836], ["N", 0.6667, 0.8333, 0.1836], ["N", 0.5, 0.0, 0.1836], ["N", 0.6667, 0.3333, 0.1836], ["N", 0.8333, 0.6667, 0.1836], ["N", 0.8333, 0.1667, 0.1836], ["Ga", 0.0, 0.5, 0.2263], ["Ga", 0.1667, 0.8333, 0.2263], ["Ga", 0.0, 0.0, 0.2263], ["Ga", 0.1667, 0.3333, 0.2263], ["Ga", 0.3333, 0.6667, 0.2263], ["Ga", 0.3333, 0.1667, 0.2263], ["Ga", 0.5, 0.5, 0.2263], ["Ga", 0.6667, 0.8333, 0.2263], ["Ga", 0.5, 0.0, 0.2263], ["Ga", 0.6667, 0.3333, 0.2263], ["Ga", 0.8333, 0.6667, 0.2263], ["Ga", 0.8333, 0.1667, 0.2263], ["N", 0.1667, 0.6667, 0.2402], ["N", 0.3333, 1.0, 0.2402], ["N", 0.1667, 0.1667, 0.2402], ["N", 0.3333, 0.5, 0.2402], ["N", 0.5, 0.8333, 0.2402], ["N", 0.5, 0.3333, 0.2402], ["N", 0.6667, 0.6667, 0.2402], ["N", 0.8333, 1.0, 0.2402], ["N", 0.6667, 0.1667, 0.2402], ["N", 0.8333, 0.5, 0.2402], ["N", 0.0, 0.8333, 0.2402], ["N", 1.0, 0.3333, 0.2402], ["H", 0.3333, 1.0, 0.2624], ["H", 0.1667, 0.1667, 0.2624], ["H", 0.3333, 0.5, 0.2624], ["H", 0.5, 0.8333, 0.2624], ["H", 0.6667, 0.6667, 0.2624], ["H", 0.6667, 0.1667, 0.2624], ["H", 0.8333, 0.5, 0.2624], ["H", 0.0, 0.8333, 0.2624], ["H", 1.0, 0.3333, 0.2624], ["O", 0.2215, 0.5933, 0.9099], ["Y", 0.804, 0.4317, 0.8606], ["Y", 0.0083, 0.349, 0.6824], ["O", 0.2879, 0.1583, 0.8981], ["Y", 0.6582, 0.0359, 0.7464], ["O", 0.7108, 0.7209, 0.7807], ["O", 0.5171, 0.988, 0.9614], ["O", 0.5401, 0.1338, 0.7152], ["O", 0.5904, 0.3327, 0.8749], ["O", 0.4563, 0.5001, 0.9098], ["O", 0.1573, 0.1541, 0.7597], ["O", 0.9636, 0.6528, 0.8543], ["O", 0.329, 0.3025, 0.801], ["O", 0.2916, 0.895, 0.8985], ["N", 0.0208, 0.9978, 0.6513], ["O", 0.3873, 0.2685, 0.7253], ["Y", 0.2382, 0.4468, 0.8147], ["N", 0.7105, 0.5398, 0.7037], ["Y", 0.3059, 0.3134, 0.9313], ["O", 0.6787, 0.2247, 0.7666], ["Y", 0.4745, 0.3847, 0.8439], ["O", 0.3811, 0.1631, 0.651], ["O", 0.3459, 0.8155, 0.6999], ["Y", 0.859, 0.7683, 0.865], ["Y", 0.6249, 0.6229, 0.6694], ["O", 0.8271, 0.9701, 0.7386], ["O", 0.0613, 0.2091, 0.9144], ["Ti", 0.0288, 0.665, 0.7434], ["Ti", 0.9184, 0.0686, 0.9368], ["O", 0.6196, 0.1057, 0.9074], ["O", 0.3115, 0.4718, 0.7613], ["Ti", 0.9964, 0.1343, 0.7408], ["O", 0.0333, 0.9273, 0.8883], ["O", 0.0167, 0.6663, 0.7015], ["Y", 0.5612, 0.1141, 0.8098], ["O", 0.7385, 0.035, 0.7977], ["Ti", 0.7152, 0.5611, 0.789], ["O", 0.4032, 0.1568, 0.8338], ["Y", 0.6312, 0.6922, 0.9287], ["O", 0.1351, 0.8472, 0.7533], ["Ti", 0.5018, 0.8477, 0.6754], ["N", 0.8357, 0.1621, 0.9563], ["O", 0.2018, 0.8303, 0.9578], ["Y", 0.363, 0.5806, 0.8777], ["Y", 0.3221, 0.0355, 0.7271], ["O", 0.3117, 0.1555, 0.9582], ["Y", 0.8863, 0.3589, 0.7835], ["O", 0.929, 0.2473, 0.7471], ["Y", 0.5922, 0.7939, 0.8087], ["O", 0.3361, 0.6908, 0.6516], ["O", 0.1547, 0.6286, 0.7619], ["Y", 0.2196, 0.0618, 0.8035], ["O", 0.6482, 0.8265, 0.6517], ["O", 0.5574, 0.4338, 0.7686], ["O", 0.7037, 0.3796, 0.6503], ["O", 0.5331, 0.9926, 0.849], ["Ti", 0.3477, 0.3321, 0.7613], ["O", 0.7361, 0.863, 0.8451], ["N", 0.4994, 0.6781, 0.9712], ["O", 0.0261, 0.521, 0.6529], ["Y", 0.6774, 0.9722, 0.8782], ["Y", 0.3572, 0.7947, 0.9313], ["O", 0.66, 0.3064, 0.9581], ["Ti", 0.1861, 0.6761, 0.6749], ["O", 0.7638, 0.6438, 0.9615], ["O", 0.1765, 0.5425, 0.7013], ["O", 0.7604, 0.3007, 0.8223], ["O", 0.8933, 0.141, 0.86], ["Y", 0.6296, 0.1774, 0.6717], ["O", 0.0309, 0.045, 0.8259], ["Y", 0.2431, 0.2106, 0.6743], ["O", 0.8452, 0.6664, 0.6515], ["Y", 0.8433, 0.9995, 0.6776], ["O", 0.6996, 0.5322, 0.8276], ["O", 0.0356, 0.1745, 0.702], ["O", 0.5039, 0.9743, 0.6495], ["O", 0.0137, 0.2828, 0.8071], ["Y", 0.348, 0.6546, 0.7347], ["Ti", 0.6601, 0.1457, 0.9448], ["Y", 0.8025, 0.5059, 0.9332], ["O", 0.5114, 0.7789, 0.9006], ["O", 0.8288, 0.1746, 0.6534], ["Ti", 0.8989, 0.104, 0.8223], ["O", 0.1622, 0.9974, 0.6969], ["Ti", 0.8308, 0.5192, 0.68], ["O", 0.8643, 0.8281, 0.6952], ["Y", 0.1808, 0.7492, 0.8581], ["O", 0.1864, 0.3726, 0.9611], ["O", 0.2169, 0.5879, 0.844], ["Y", 0.4503, 0.1081, 0.8788], ["Y", 0.732, 0.7338, 0.7322], ["O", 0.1474, 0.3192, 0.6518], ["O", 0.8831, 0.4119, 0.9028], ["O", 0.1495, 0.808, 0.6521], ["Y", 0.1035, 0.1403, 0.8719], ["O", 0.7604, 0.6302, 0.9003], ["N", 0.8569, 0.5568, 0.7646], ["Y", 0.6355, 0.3481, 0.7333], ["O", 0.5418, 0.7015, 0.7075], ["O", 0.8134, 0.3577, 0.6993], ["Ti", 0.2809, 0.8368, 0.78], ["O", 0.4535, 0.4583, 0.65], ["Y", 0.1694, 0.9675, 0.9277], ["Ti", 0.0281, 0.8647, 0.6735], ["O", 0.0029, 0.9946, 0.9587], ["O", 0.7869, 0.9277, 0.9159], ["O", 0.9752, 0.5091, 0.9597], ["N", 0.231, 0.8583, 0.8151], ["O", 0.374, 0.0464, 0.7737], ["N", 0.4596, 0.8379, 0.7699], ["Y", 0.0457, 0.4094, 0.9292], ["O", 0.4634, 0.5899, 0.8305], ["O", 0.2625, 0.355, 0.8573], ["O", 0.6462, 0.9869, 0.6966]]}, "definitions": "The barrier for holes is the channel's valence edge less the insulator's, and that for electrons is the insulator's conduction edge less the channel's. By our own rule, the glass's valence edge passes over one filled level for every 20 anions, which in oxides usually puts it 0.2 to 0.7 eV under the highest, and with nitrogen can put it further. Its conduction edge passes over up to as many empty levels that are spread over fewer than ten atoms.", "run_times": ["r²SCAN and HSE06 on the channel's crystal (4 atoms): 11 s on 16 vCPUs (Intel Xeon).", "melt, quench and vibrations of the glass with PET-MAD, 6 runs (103 atoms): 1,602 to 2,187 s each on 4 vCPUs (AMD EPYC).", "r²SCAN relaxation of the glass in the DFT code, 6 runs (103 atoms): 245 to 1,110 s each on 16 vCPUs (AMD EPYC, Intel Xeon).", "levels of the glass in the DFT code, once with HSE06 and twice with dielectric-dependent PBE0, 6 runs (103 atoms): 384 to 641 s each on 16 vCPUs (Intel Xeon).", "melt and quench of the insulator on the channel with PET-MAD, 10 runs (282 atoms): 990 to 2,743 s each on 16 vCPUs (AMD EPYC).", "r²SCAN relaxation of the stack in the DFT code, 10 runs (372 atoms): 400 to 1,207 s each on 16 vCPUs (AMD EPYC, Intel Xeon)."]}